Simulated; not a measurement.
{"formula": "ZnPtTaO6", "space_group": "P4_2nm", "property": "plasma frequency and Fermi velocity", "method": {"name": "r²SCAN", "program": "The DFT code and BoltzTraP2 26.3.1", "known_error": "In our tests on 28 metals, its plasma frequencies missed the measured ones by 13% in the median and were mostly too high, most of all in the magnets Fe and FeSn, at 1.7 and 2.6 times the measured."}, "notes": ["BoltzTraP2 interpolated the bands from 256 irreducible k-points. The sums over the Fermi surface are at 300 K, without spin–orbit coupling. The plasma frequency is Drude's, unscreened. All electrons are taken to have one mean free path λ, which isn't calculated. Correlations that make electrons heavier are left out.", "These are the figures of the magnetic order that is given, and can change much with that order.", "The remaining notes are on the crystal's structure and ground state.", "Without a U, r²SCAN can turn an insulating oxide or halide with moments into a metal.", "r²SCAN can give a metal moments that are too large, or that the real one lacks, and can choose the wrong order."], "caution": "The crystal's structure or ground state is in some doubt; see the notes after the results.", "structure": {"cell": {"a": 4.664, "c": 9.258}, "sites": [["Zn", "2a", 0, 0, 0], ["Pt", "2a", 0, 0, 0.3328], ["Ta", "2a", 0, 0, 0.6691], ["O", "4c", 0.1889, 0.1889, 0.5008], ["O", "4c", 0.1982, 0.1982, 0.1735], ["O", "4c", 0.205, 0.205, 0.8243]], "relaxed_in": "r²SCAN", "starting_structure": "a calculated one from the Alexandria database"}, "values": {"plasma_frequency_eV": 0.85, "rms_fermi_velocity_1e5_m_per_s": 1.11, "resistivity_times_mean_free_path_1e-16_ohm_m2": 82.0, "lowest_plasma_frequency_eV": 0.67, "highest_plasma_frequency_eV": 0.93, "resistivity_times_mean_free_path_along_best_axis_1e-16_ohm_m2": 70.9, "resistivity_times_mean_free_path_along_worst_axis_1e-16_ohm_m2": 120, "spin_polarisation_of_current_percent": -93}, "ground_state": {"method": "r²SCAN", "program": "dft", "energy_above_hull_meV_per_atom": 91, "magnetic_order": "ferromagnetic"}, "notes_on_the_results": {"notes": ["The plasma frequency is 0.93 eV in the ab plane and 0.67 along c, with a root mean square of 0.85.", "The resistivity times λ is 70.9 × 10⁻¹⁶ Ω m² in the ab plane and 120 along c, with a harmonic mean of 82.0.", "The mean plasma frequency is 0.15 eV for the majority spin and 0.84 eV for the minority spin, which add in squares. In these sums the two spins have 0.02 and 0.23 states per eV and atom, with root-mean-square velocities of 0.69 and 1.14 × 10⁵ m/s. With one relaxation time, the current's spin polarisation is 93%, in favour of the minority spin.", "The remaining notes are on the crystal's structure and ground state.", "Spin–orbit coupling takes the ground state's density of states at the Fermi level from 0.30 to 0.55 per eV per atom. So large a change may come from a sharp peak, and is then unreliable.", "Spin–orbit coupling takes the ground state's largest spin moment from 0.28 to 0.15 μB."]}, "run_times": {"this_property": ["r²SCAN single point with band energies, 5 runs (18 atoms, 512 k-points, spin-polarised): from 32 s (bands at 50 k-points) to 99 s (bands at 320 k-points) on 16 vCPUs (AMD EPYC), summing to 5.3 min.", "BoltzTraP2, band interpolation and Boltzmann transport, 3 runs (18 atoms, 11 bands): from 3 s (256 irreducible k-points) to 5 s (108 irreducible k-points) on 4 vCPUs (AMD EPYC), summing to 13 s.", "Together these used 85 vCPU-minutes."]}}